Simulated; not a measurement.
{"formula": "NaCaHgSb", "space_group": "F-43m", "property": "band gap", "method": {"name": "HSE06, without phonons or spin–orbit coupling, but for the values that name the coupling", "program": "dft", "known_error": "In our tests on 27 semiconductors to which it gave under 1 eV, HSE06 missed the measured gap by 0.2 eV on average."}, "notes": ["The change that spin–orbit coupling makes to the gap is from HSE06 made self-consistent with it.", "In our tests on 16 gaps under 4 eV, HSE06 with the coupling was 0.2 eV narrower than measured on average, and it can be 1 eV narrower in an ionic crystal."], "structure": {"cell": {"a": 7.511}, "sites": [["Na", "4a", 0, 0, 0], ["Ca", "4b", 0.5, 0.5, 0.5], ["Hg", "4c", 0.25, 0.25, 0.25], ["Sb", "4d", 0.75, 0.75, 0.75]], "relaxed_in": "r²SCAN+rVV10", "starting_structure": "a calculated one from the Open Quantum Materials Database"}, "values": {"band_gap_eV": 0.67, "gap_type": "direct", "valence_top_at": "L", "conduction_bottom_at": "L", "least_direct_gap_eV": 0.67, "band_gap_with_spin_orbit_eV": 0.43, "least_direct_gap_with_spin_orbit_eV": 0.43}, "ground_state": {"method": "r²SCAN+rVV10", "program": "dft", "energy_above_hull_meV_per_atom": 4, "band_gap_eV": 0.71, "band_gap_with_spin_orbit_eV": 0.43, "magnetic_order": "none"}, "run_times": {"this_property": ["HSE06 single point with band energies (4 atoms, 5×5×5 k-mesh, bands at 4 k-points): 17 s on 16 vCPUs (Intel Xeon).", "HSE06 single point (4 atoms, 4×4×4 k-mesh): 5 s on 16 vCPUs (AMD EPYC).", "HSE06+SOC single point (4 atoms, 4×4×4 k-mesh): 45 s on 16 vCPUs (Intel Xeon).", "Together these used 18 vCPU-minutes."]}}